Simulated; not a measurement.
{"formula": "Mg2Pd2Au", "space_group": "Cmc2_1", "property": "plasma frequency and Fermi velocity", "method": {"name": "r²SCAN", "program": "The DFT code and BoltzTraP2 26.3.1", "known_error": "In our tests on 28 metals, its plasma frequencies missed the measured ones by 13% in the median and were mostly too high, most of all in the magnets Fe and FeSn, at 1.7 and 2.6 times the measured."}, "notes": ["BoltzTraP2 interpolated the bands from 1454 irreducible k-points. The sums over the Fermi surface are at 300 K, without spin–orbit coupling. The plasma frequency is Drude's, unscreened. All electrons are taken to have one mean free path λ, which isn't calculated. Correlations that make electrons heavier are left out."], "structure": {"cell": {"a": 4.269, "b": 13.875, "c": 5.501}, "sites": [["Mg", "4a", 0, 0.0832, 0], ["Mg", "4a", 0, 0.2968, 0.2034], ["Pd", "4a", 0, 0.3137, 0.6907], ["Pd", "4a", 0, 0.4895, 0.266], ["Au", "4a", 0, 0.1144, 0.491]], "relaxed_in": "r²SCAN", "starting_structure": "a calculated one from the Alexandria database"}, "values": {"plasma_frequency_eV": 5.0, "rms_fermi_velocity_1e5_m_per_s": 8.11, "resistivity_times_mean_free_path_1e-16_ohm_m2": 17.1, "lowest_plasma_frequency_eV": 4.19, "highest_plasma_frequency_eV": 5.7, "resistivity_times_mean_free_path_along_best_axis_1e-16_ohm_m2": 14.2, "resistivity_times_mean_free_path_along_worst_axis_1e-16_ohm_m2": 23.3}, "ground_state": {"method": "r²SCAN", "program": "dft", "energy_above_hull_meV_per_atom": 58, "magnetic_order": "none"}, "notes_on_the_results": {"notes": ["The plasma frequency is 5.70 eV along a, 5.00 along b and 4.19 along c, with a root mean square of 5.00. On their own k-mesh, these sums have 0.24 states per eV and atom at the Fermi level.", "The resistivity times λ is 14.2 × 10⁻¹⁶ Ω m² along a, 16.0 along b and 23.3 along c, with a harmonic mean of 17.1."]}, "run_times": {"this_property": ["r²SCAN single point with band energies, 8 runs (10 atoms, 270 k-points): from 11 s (bands at 99 k-points) to 28 s (bands at 320 k-points) on 16 vCPUs, summing to 2.7 min.", "BoltzTraP2, band interpolation and Boltzmann transport, 4 runs (10 atoms, 5 bands): from 10 s (564 irreducible k-points) to 19 s (1,454 irreducible k-points) on 4 vCPUs (Intel Xeon), summing to 56 s.", "Together these used 47 vCPU-minutes."]}}